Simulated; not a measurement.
{"formula": "YSc2CuAl3Ge2", "space_group": "Amm2", "property": "plasma frequency and Fermi velocity", "method": {"name": "r²SCAN", "program": "The DFT code and BoltzTraP2 26.3.1", "known_error": "In our tests on 28 metals, its plasma frequencies missed the measured ones by 13% in the median and were mostly too high, most of all in the magnets Fe and FeSn, at 1.7 and 2.6 times the measured."}, "notes": ["BoltzTraP2 interpolated the bands from 225 irreducible k-points. The sums over the Fermi surface are at 300 K, without spin–orbit coupling. The plasma frequency is Drude's, unscreened. All electrons are taken to have one mean free path λ, which isn't calculated. Correlations that make electrons heavier are left out."], "values": {"plasma_frequency_eV": 3.47, "rms_fermi_velocity_1e5_m_per_s": 4.52, "resistivity_times_mean_free_path_1e-16_ohm_m2": 19.1, "lowest_plasma_frequency_eV": 2.89, "highest_plasma_frequency_eV": 3.8, "resistivity_times_mean_free_path_along_best_axis_1e-16_ohm_m2": 16.4, "resistivity_times_mean_free_path_along_worst_axis_1e-16_ohm_m2": 27.0}, "structure": {"cell": {"a": 4.033, "b": 11.861, "c": 6.768}, "sites": [["Y", "2a", 0, 0, 0], ["Sc", "4d", 0, 0.202, 0.3952], ["Cu", "2a", 0, 0, 0.5803], ["Al", "2b", 0.5, 0, 0.3588], ["Al", "4e", 0.5, 0.1176, 0.7089], ["Ge", "4e", 0.5, 0.1722, 0.0969]], "relaxed_in": "r²SCAN", "starting_structure": "a calculated one from the Open Quantum Materials Database"}, "ground_state": {"method": "r²SCAN", "program": "dft", "energy_above_hull_meV_per_atom": 9, "magnetic_order": "none"}, "notes_on_the_results": {"notes": ["The plasma frequency is 3.80 eV along c, 3.66 along b and 2.89 along a, with a root mean square of 3.47. On their own k-mesh, these sums have 0.41 states per eV and atom at the Fermi level.", "The resistivity times λ is 16.4 × 10⁻¹⁶ Ω m² along c, 16.9 along b and 27.0 along a, with a harmonic mean of 19.1."]}, "run_times": {"this_property": ["r²SCAN single point with band energies (9 atoms, 288 k-points, bands at 92 k-points): 24 s on 4 vCPUs (AMD EPYC).", "r²SCAN single point with band energies, 2 runs (9 atoms, 288 k-points): 17 s (bands at 320 k-points) and 18 s (bands at 225 k-points) on 16 vCPUs (AMD EPYC).", "BoltzTraP2, band interpolation and Boltzmann transport, 2 runs (9 atoms): 3 s (3 bands, 92 irreducible k-points) and 3 s (4 bands, 225 irreducible k-points) on 4 vCPUs (AMD EPYC).", "Together these used 11 vCPU-minutes."]}}